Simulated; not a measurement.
{"formula": "PbFe4As10O22", "space_group": "P-1", "property": "magnetic ordering temperature, exchange couplings and magnons", "method": {"name": "r²SCAN+U+rVV10 (U = 2.5 eV on Fe) fit to collinear orders' energies, with a classical Monte Carlo", "program": "The DFT code and UppASD 6.0.2", "known_error": "On oxides and fluorides with a U it was mostly too low, and came within a quarter of the measured ordering temperature for 7 of 9 in our first test but only 1 of 11 in a second, where it gave 0.1 to 2 times the measured one, and it was far too high for a ferromagnetic iodide."}, "notes": ["The couplings are from the energies of collinear orders, with the relaxed crystal held. 24 runs were made, in cells of up to 148 atoms. The k-meshes have 6 to 12 points.", "The Curie–Weiss temperature is much rougher than an ordering temperature, and can have the wrong sign where couplings compete.", "A coupling's neighbours are the number of such pairs that an atom of its first site has, on average.", "With the same couplings, quantum spins S would have mean-field and Curie–Weiss temperatures (S + 1)/S times as large as these classical ones.", "With a U the couplings and magnons may still be too strong. Classical spins order too low, which can hide that in the temperature.", "An element's sites are numbered as they come in the structure.", "The values leave out spin–orbit coupling.", "The remaining notes are on the crystal's structure and ground state.", "In our tests on oxides, the gap in r²SCAN with a U missed measured ones by 0.5 eV on average, and was about as often too wide as too narrow.", "r²SCAN+U+rVV10 can choose the wrong magnetic order, or give one to a crystal that really has none."], "caution": "Some of these results are doubtful; see the notes after them.", "values": {"neel_temperature_K": 15, "mean_field_temperature_K": 80, "curie_weiss_temperature_K": -78, "model_keeps_the_order": true, "magnon_bandwidth_meV": 10, "fastest_magnon_speed_km_per_s": 1.8, "mean_spins_with_what_they_induce_μB": {"Fe1": 5.0, "Fe2": 5.0, "Fe3": 5.0, "Fe4": 5.0}, "chief_couplings": [{"pair": "Fe1–Fe3", "distance_Å": 3.07, "neighbours": 1, "spins": "opposed", "J_meV": -3.2}, {"pair": "Fe2–Fe3", "distance_Å": 3.09, "neighbours": 1, "spins": "opposed", "J_meV": -3.8}, {"pair": "Fe1–Fe4", "distance_Å": 3.16, "neighbours": 1, "spins": "opposed", "J_meV": -6.8}, {"pair": "Fe3–Fe4", "distance_Å": 3.16, "neighbours": 1, "spins": "opposed", "J_meV": -12.0}, {"pair": "Fe2–Fe4", "distance_Å": 3.19, "neighbours": 1, "spins": "opposed", "J_meV": -8.6}, {"pair": "Fe1–Fe2", "distance_Å": 4.78, "neighbours": 1, "spins": "parallel", "J_meV": -2.4}, {"pair": "Fe1–Fe1", "distance_Å": 5.54, "neighbours": 1, "spins": "opposed", "J_meV": -1.1}, {"pair": "Fe2–Fe2", "distance_Å": 5.6, "neighbours": 1, "spins": "opposed", "J_meV": -1.0}, {"pair": "Fe4–Fe4", "distance_Å": 5.69, "neighbours": 1, "spins": "opposed", "J_meV": -2.5}, {"pair": "Fe4–Fe4", "distance_Å": 5.69, "neighbours": 1, "spins": "opposed", "J_meV": -1.9}]}, "structure": {"cell": {"a": 9.807, "b": 10.39, "c": 11.892, "alpha": 82.3, "beta": 66.5, "gamma": 79.77}, "sites": [["Pb", "2i", 0.0114, 0.2563, 0.4824], ["Fe", "2i", 0.2118, 0.9847, 0.262], ["Fe", "2i", 0.2429, 0.5189, 0.2745], ["Fe", "2i", 0.3306, 0.249, 0.1645], ["Fe", "2i", 0.3979, 0.7526, 0.0934], ["As", "2i", 0.0031, 0.4476, 0.173], ["As", "2i", 0.0253, 0.7711, 0.2096], ["As", "2i", 0.0701, 0.1683, 0.068], ["As", "2i", 0.141, 0.9536, 0.6768], ["As", "2i", 0.2902, 0.4636, 0.5294], ["As", "2i", 0.3195, 0.5044, 0.9608], ["As", "2i", 0.379, 0.7365, 0.3784], ["As", "2i", 0.3981, 0.0126, 0.8791], ["As", "2i", 0.4084, 0.0604, 0.4024], ["As", "2i", 0.4547, 0.6738, 0.6956], ["O", "2i", 0.0097, 0.0647, 0.3592], ["O", "2i", 0.0507, 0.7037, 0.8336], ["O", "2i", 0.0491, 0.9503, 0.845], ["O", "2i", 0.0613, 0.6482, 0.3148], ["O", "2i", 0.1064, 0.1325, 0.6625], ["O", "2i", 0.1317, 0.4667, 0.0157], ["O", "2i", 0.1431, 0.3834, 0.2361], ["O", "2i", 0.1819, 0.4506, 0.4465], ["O", "2i", 0.1894, 0.8514, 0.1655], ["O", "2i", 0.2135, 0.1328, 0.1297], ["O", "2i", 0.2217, 0.8566, 0.3963], ["O", "2i", 0.2618, 0.6422, 0.5144], ["O", "2i", 0.2915, 0.1226, 0.3184], ["O", "2i", 0.3043, 0.591, 0.0858], ["O", "2i", 0.374, 0.6533, 0.257], ["O", "2i", 0.3979, 0.3433, 0.9975], ["O", "2i", 0.4132, 0.3666, 0.2321], ["O", "2i", 0.4207, 0.9818, 0.7266], ["O", "2i", 0.4384, 0.9106, 0.1597], ["O", "2i", 0.4453, 0.2122, 0.4272], ["O", "2i", 0.463, 0.8496, 0.9234], ["O", "2i", 0.4766, 0.4557, 0.4044]], "relaxed_in": "r²SCAN+U+rVV10 (U = 2.5 eV on Fe)", "starting_structure": "a measured one from the Crystallography Open Database"}, "ground_state": {"method": "r²SCAN+U+rVV10", "program": "dft", "energy_above_hull_meV_per_atom": 0, "magnetic_order": "antiferromagnetic"}, "notes_on_the_results": {"notes": ["They are fitted to E = −Σ J e·e over pairs of unit vectors, so a positive J favours parallel spins. There are 16 couplings, out to 8.5 Å, which take in those of longer bonds. Of the couplings, 6 are too small to tell from none, and taken as none. The fit has no separate term for 8 bonds within that reach, the shortest at 5.75 Å, so their couplings are either missing or taken in by others. The fit misses the energies by 0.17 meV per spin, where those energies span 19 meV per spin. With only 9 of the couplings it misses by 0.48, so the others may be standing in for something else, and the results are rough.", "All of one atom's couplings add up to: Fe1 +8.72, Fe2 +11.1, Fe3 +19.0, Fe4 +31.8 meV. In such a sum each counts as positive where it favours this order. In the model, parallel spins lie 19 meV per spin above this order, with the structure held.", "In the model this order is stable against every small turn, so no spiral, canting or other order lies lower.", "In one direction its order has next to no stiffness, since its layers or chains are hardly coupled or since couplings cancel, and a lone layer or chain of such spins never quite orders. So the Monte Carlo's figure is only an estimate: the temperature at which the order spreads across the finite sample that was simulated, or across one of its layers. Whether and where the real crystal orders would depend on its anisotropy and on quantum fluctuations, which are left out.", "The magnons are from linear spin-wave theory without anisotropy. The long waves' speed in the slowest direction couldn't be settled."]}, "run_times": {"this_property": ["r²SCAN+U+rVV10 single point, 24 runs (spin-polarised): from 35 s (74 atoms, 12 k-points) to 2.2 min (148 atoms, 6 k-points) on 16 vCPUs (Intel Xeon), summing to 34 min.", "UppASD, classical Heisenberg Monte Carlo temperature scan with the model's ground state and spin waves (8 spins and 16 couplings per cell, supercells of some thousands of spins): 46 s on 16 vCPUs (AMD EPYC).", "Together these used 9.2 vCPU-hours."]}}